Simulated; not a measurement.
{"formula": "Sr2AlTe4", "space_group": "P2_1/m", "property": "orbital make-up of the electronic states", "method": {"name": "r²SCAN+rVV10, with Löwdin's projections of the states", "program": "our DFT code", "known_error": "In our tests on 61 crystals, our DFT code and VASP agreed within 0.05 eV on a centre and 1 point on a share nine times in ten, but another choice of orbitals often changes a share by 10 to 60% of itself, and typically moves a centre by 0.1 eV, or by 0.3 for an early metal's d and 0.7 for a metal's p."}, "notes": ["Our DFT code projects the states on free atoms' orbitals, made orthogonal by Löwdin's method, and our own script averages over energy, so counts and shares are approximate.", "A shell's centre is the mean energy of the middle 80% of its filled states, over all its element's atoms, and its marks are the means around their 10% and 90% points. Its count includes its share of the bonds, so a formally empty shell has one too.", "Energies are from the Fermi level, and states are counted down to −17 eV. A shell may have gaps between its marks, so its centre is a mean and needn't be a level. Weight in a distant band can pull a mark far out, and the centre too.", "Densities of states are of both spins, and are converged to about 5%, except beside narrow peaks and in dips. Those at the Fermi level are averaged over about 0.1 eV, so beside a steep edge they take in its tail.", "The rest of the states lies in shells that aren't named, such as most elements' outer s, or in no orbital, as between the atoms. Most metals' empty p shells aren't projected on, so their neighbours' counts and shares take in part of that weight.", "The empty d shell of Sr is projected on for the shares, and not for the counts.", "The d shell of Sr is wide enough to take in part of the neighbours' states, so its weight at the Fermi level can be too high.", "These states are calculated without spin–orbit coupling, which would split Te 5p."], "structure": {"cell": {"a": 7.944, "b": 6.603, "c": 9.298, "beta": 107.1}, "sites": [["Sr", "2e", 0.2338, 0.25, 0.4349], ["Sr", "2e", 0.2471, 0.25, 0.9356], ["Al", "2e", 0.7607, 0.25, 0.8147], ["Te", "2e", 0.9155, 0.25, 0.0982], ["Te", "2e", 0.9199, 0.25, 0.611], ["Te", "4f", 0.4942, 0.5081, 0.7444]], "relaxed_in": "r²SCAN+rVV10", "starting_structure": "a calculated one from the Alexandria database"}, "values": {"filled_shells": {"Al 3p": {"electrons_per_atom": 2.0, "centre_eV": null, "lower_mark_eV": null, "upper_mark_eV": -2.5}, "Te 5s": {"electrons_per_atom": 1.8, "centre_eV": -11.14, "lower_mark_eV": -12.2, "upper_mark_eV": -8.1}, "Te 5p": {"electrons_per_atom": 4.8, "centre_eV": -2.55, "lower_mark_eV": -4.6, "upper_mark_eV": -1.2}}, "states_at_the_fermi_level_per_eV_per_atom": 0.061, "mean_states_per_eV_per_atom_in_ranges_from_the_fermi_level": {"−1.5 to 0 eV": 0.39, "−0.3 to 0 eV": 0.063, "0 to 0.3 eV": 0.063, "0 to 1.5 eV": 0.097}, "shares_at_the_fermi_level_percent": {"Te 5p": 82, "Sr 4d": 5, "Te 5s": 5, "Al 3p": 3, "the rest": 5}, "states_at_the_fermi_level_per_eV_per_atom_of_its_element": {"Sr 4d": 0.011, "Al 3p": 0.014, "Te 5s": 0.005, "Te 5p": 0.088}}, "ground_state": {"method": "r²SCAN+rVV10", "program": "our DFT code", "energy_above_hull_meV_per_atom": 58, "magnetic_order": "none"}, "notes_on_the_results": {"notes": ["Part of Al 3p lies far down, among the s bands, which pull its lower mark down to −11.3 eV, and can pull its centre too, which comes out at −5.67 eV, so neither is given as a value.", "Within 1.5 eV of the Fermi level the density of states, per eV and atom and averaged over about 0.1 eV, is highest (1.10) at the lower end of that range. Within 1.5 eV of the Fermi level it is lowest (0.061) at the Fermi level."]}, "run_times": {"this_property": ["Our DFT code, r²SCAN+rVV10 single point with density of states, 2 runs (14 atoms, 120 k-points, 720-point k-mesh for the density of states): 96 s to 1.7 min each on 16 vCPUs (Intel Xeon).", "Of these, the runs added for the analysis of the shells (methods run: r²SCAN+rVV10) used 28 vCPU-minutes.", "Of these, the runs added for the analysis of the Fermi level (methods run: r²SCAN+rVV10) used 26 vCPU-minutes.", "A calculation may also rest on runs that weren't added for it."]}}